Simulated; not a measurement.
{"title": "Diffusion of W through Ti₂AlC, by Al vacancies", "series": ["Guests in Ti₂AlC, on the Al site", "W in conducting carbides, on a metal's site"], "method": "Plane-wave PAW DFT in our DFT code, in a neutral periodic cell of the ideal crystal, of fixed size, at 0 K, with no zero-point energy or spin–orbit coupling. The learned potential PET-OMat-S 1.0 proposed starting structures, and gives none of the values. r²SCAN relaxed them with quicker settings: a 2×2×2 k-mesh, a smearing of 0.2 eV, coarser grids, larger cores for a host's late metals, and plane waves that fade out around 390 eV. r²SCAN's energies are single points at those structures, on a 6×6×5 mesh (interpolated from a coarser one) with that cutoff at 390 eV and a search for lower electronic and magnetic states, and are extrapolated from a smearing of 0.1 eV to none. PBEsol, RPBE and optB86b-vdW gave single points on the coarse mesh, with spin only where r²SCAN has moments and with those structures stretched to each one's own lattice, and take r²SCAN's correction for the mesh. HSE06 did likewise at r²SCAN's lattice, for r²SCAN's lowest form and highest saddle alone, though a hybrid on so coarse a mesh is unreliable in a conductor.", "search": "The potential found 14 forms and tried 64 paths between them. r²SCAN then made 9 relaxations, screened the saddles that could matter by single points, and made 6 climbing-image elastic bands, from bent starts. No saddle's vibrations were calculated. The search allows one vacancy, within 6.1 Å of the guest, and at most one host atom on a wrong site, so it leaves out clusters of vacancies. This is diffusion through the perfect lattice, while in a real film grain boundaries are often much faster.", "definitions": "The migration barrier is the highest saddle of the lowest path found on which the guest can travel without end, over the defect's lowest form. The pair has to travel as a whole, so the vacancy must also get round the guest, or leave it and come back. A binding energy is positive where the two attract. The activation energies are the highest saddle over the lone guest on its site, with and without the cost of making the vacancy, and hold at low temperature while few guests are paired. But where a vacancy costs less than the binding energy, most guests on these sites are paired in equilibrium, so the one with equilibrium vacancies counts from the pair, and equals the migration barrier. Clusters aren't allowed for. A guest that prefers another sort of site has to pay that difference too. A removed host atom joins its own pure element (hexagonal close-packed Ti; face-centred cubic Al; diamond), so energies for different sites aren't for one equilibrium. A relaxation volume is by how much the defect would swell the crystal at a fixed shape (which the bulk modulus also assumes), and directions are on the conventional cell's three axes.", "known_errors": "Against measurements, the main method's activation energies with equilibrium vacancies, taken at a pure element's chemical potential or midway between the two and not at these records' narrower limits, were 51% off on average (2.25 eV, and at worst 101% too high, for Mo in MoSi₂) for 10 cases in TiC, ZrC, NbC, NiAl, MoSi₂, TiSi₂, CoSi₂ and TiN, and 9 were too high. That misses our mark for the values. The other functionals erred alike. The cell's size and the search's limits explain a part. The rest, which wasn't tested, is probably that real samples are off stoichiometry, and diffuse by clusters of defects or along boundaries. So diffusion in a real film may be many decades faster. The barrier wasn't checked apart from the other terms. In tests, a final mesh 1.6 times as dense moved 9 barriers by 0.01 eV on average (0.4% of their size, and 0.03 eV at most), and 21 vacancies' formation energies by 0.03 eV on average (1.4% of their size, and 0.13 eV at most). Cells of twice the size moved 14 barriers by 0.09 eV on average (3.0% of their size, and 0.39 eV at most), and 12 vacancies' formation energies by 0.07 eV on average (2.3% of their size, and 0.29 eV at most). VASP in our DFT code's place moved 7 barriers by 0.01 eV on average (0.3% of their size, and 0.02 eV at most), and 4 vacancies' formation energies by 0.01 eV on average (0.3% of their size, and 0.02 eV at most). The search can miss a lower path or form. Of 53 routes that a test searched again, twice as hard and with other potentials, 4 ended with a saddle or a resting form over 0.1 eV lower, and 2 with one that much higher, by up to 23% of the barrier. Binding energies are less sure in proportion. The denser mesh moved 7 of them by 0.03 eV on average (9% of their size, and 0.06 eV at most), and the larger cells moved 10 by 0.04 eV (10%, and 0.14 eV at most).", "doubts": ["Some of these results are doubtful; see the notes after them."], "host": {"name": "Ti₂AlC", "structure": "layered MAX phase", "space_group": "P6_3/mmc (194)", "r²SCAN lattice constants, Å": [3.055, 3.055, 13.717], "r²SCAN bulk modulus, GPa": 147, "supercell": "128 sites, at least 12.22 Å from their images", "formation energy, eV per atom": {"r²SCAN": -0.83, "PBEsol": -0.77, "RPBE": -0.74, "optB86b-vdW": -0.77}, "r²SCAN mean Bader charges, e": {"Ti": 1.45, "Al": -0.82, "C": -2.07}}, "values": {"migration barrier, eV": {"r²SCAN": 1.33, "PBEsol": 1.38, "RPBE": 1.29, "optB86b-vdW": 1.2, "HSE06": 1.44}, "vacancy's formation energy, eV": {"against pure Al": {"r²SCAN": 3.05, "PBEsol": 3.01, "RPBE": 2.76, "optB86b-vdW": 3.0}}, "activation energy with equilibrium vacancies, eV": {"against pure Al": {"r²SCAN": 3.85, "PBEsol": 3.77, "RPBE": 3.48, "optB86b-vdW": 3.71}}, "binding energy of the lowest pair, eV": {"PBEsol": 0.63, "RPBE": 0.58, "optB86b-vdW": 0.49}, "activation energy at a fixed concentration of vacancies, eV": {"PBEsol": 0.75, "RPBE": 0.71, "optB86b-vdW": 0.71}, "r²SCAN binding energy of a pair 5.29 Å apart, partly with the quicker settings, eV": 0.17, "the path's highest hop that moves the guest": {"in which": "the guest moves 3.63 Å", "its top over the lowest pair, eV": {"r²SCAN": 1.33, "PBEsol": 1.33, "RPBE": 1.28, "optB86b-vdW": 1.15, "HSE06": 1.44}}, "directions": "That barrier is for travel within the (0 0 1) plane or any equivalent. No way in all three dimensions was established. A vacancy that goes further than 6.1 Å from the guest wasn't tried, and might open more directions at that barrier."}, "rates": {"about": "Each is log₁₀ of a rate in s⁻¹, as ν exp(−E/kT) with that functional's energy. ν is 1.4 THz, the frequency in a sine-shaped well of the limiting hop's r²SCAN height, length and mass. That leaves out the entropy and the number of equivalent hops, which can add two or more decades, and an error of 0.1 eV is 0.75 decades at 400 °C.", "one pair's passages over the highest saddle": {"100 °C": {"r²SCAN": -5.9, "PBEsol": -6.5, "RPBE": -5.3, "optB86b-vdW": -4.1}, "400 °C": {"r²SCAN": 2.1, "PBEsol": 1.8, "RPBE": 2.5, "optB86b-vdW": 3.2}, "800 °C": {"r²SCAN": 5.9, "PBEsol": 5.6, "RPBE": 6.1, "optB86b-vdW": 6.5}}}, "the lowest form, in r²SCAN": {"form": "The guest is on a site of Ti, 0.02 Å from its centre. Empty or shared site: Al (4.2 Å from the guest). An atom of Ti (2.8 Å from the guest) stands on a site of Al.", "guest's nearest atoms' distances, Å": {"C": [2.1, 2.1, 2.11]}, "guest's Bader charge, e": 0.07, "guest's Bader volume, Å³": 19.3, "guest's moment, μB": 0.03, "relaxation volume, Å³": -1.9, "atoms around the guest (x y z from it, Å)": "C -1.52 -0.86 -1.17; C 1.52 -0.86 -1.17; C 0.00 1.78 -1.13; Ti 0.00 -1.68 2.26; Al 1.46 0.87 2.27; Al -1.46 0.87 2.27; Ti 1.53 0.92 -2.29; Ti -1.53 0.92 -2.29; Ti 0.00 -1.75 -2.32; Ti -1.51 -2.63 0.00; Ti 1.51 -2.63 0.00; Ti -3.04 0.01 0.03; Ti 3.04 0.01 0.03; Ti -1.54 2.65 0.03; Ti 1.54 2.65 0.03"}, "the highest saddle, in r²SCAN": {"on a hop in which": "the guest moves 3.63 Å", "guest's nearest atoms' distances, Å": {"Al": [2.6, 2.82], "Ti": [2.61, 2.61, 3.02, 3.02, 3.03, 3.03]}, "guest's Bader charge, e": -2.05, "guest's Bader volume, Å³": 36.0, "guest's moment, μB": 0.4, "relaxation volume, Å³": -3.2, "atoms around the guest (x y z from it, Å)": "Al -2.26 -1.30 0.00; Ti 1.04 0.62 2.31; Ti 1.05 0.62 -2.31; Al 2.44 1.42 0.00; Ti -0.50 -1.99 -2.22; Ti -0.50 -1.99 2.22; Ti -1.98 0.58 -2.22; Ti -1.98 0.58 2.22"}, "path": {"about": "Energies here are r²SCAN's with the quicker settings, over form A, which is the lowest with the final ones. These hops can be repeated without end, and each round advances the guest by 2.65 Å along [1 -1 0] on average.", "forms": {"A": {"energy, eV": 0.0, "form": "The guest is on a site of Ti, 0.02 Å from its centre. Empty or shared site: Al (4.2 Å from the guest). An atom of Ti (2.8 Å from the guest) stands on a site of Al."}, "B": {"energy, eV": 0.36, "form": "The guest is on a site of Al, 0.31 Å from its centre. Empty site: Al (5.6 Å from the guest)."}, "C": {"energy, eV": 0.4, "form": "The guest is on a site of Al, 0.31 Å from its centre. Empty site: Al (3.3 Å from the guest)."}}, "hops": [{"from": "B", "to": "C", "in which": "an atom of Al moves 3.21 Å", "top, eV": 1.31}, {"from": "C", "to": "C", "in which": "the guest moves 3.63 Å", "top, eV": 1.34}, {"from": "C", "to": "C", "in which": "an atom of Al moves 3.09 Å", "top, eV": 1.0}, {"from": "C", "to": "B", "in which": "an atom of Al moves 3.21 Å", "top, eV": 1.31}]}, "notes_on_the_results": {"doubts": ["The host's atoms are arranged otherwise in the lowest pair than round the lone vacancy. The other methods take r²SCAN's choice for each, which may itself make their binding energies differ."]}, "run_times": ["r²SCAN relaxation of the perfect supercell, in our DFT code (128 atoms): 74 s on 16 vCPUs (AMD EPYC).", "r²SCAN single points at the full cutoff, on the fine mesh with a search for lower electronic states, and on the coarse mesh, in our DFT code, 6 runs (127 to 128 atoms): 352 to 3,522 s each on 32 vCPUs (AMD EPYC, Intel Xeon).", "single points in PBEsol, RPBE, optB86b-vdW, in our DFT code, 4 runs (127 to 128 atoms): 167 to 9,298 s each on 8 vCPUs (AMD EPYC, Intel Xeon).", "relaxations of a reference crystal or molecule in each functional, in our DFT code, 10 runs (1 to 8 atoms): 4 to 49 s each on 8 vCPUs (AMD EPYC, Intel Xeon).", "a search for forms and paths with the learned potential PET-OMat-S 1.0, which only proposes structures (127 atoms): 1,333 s on 8 vCPUs (AMD EPYC).", "a stretch of the search for the lowest path, which is many r²SCAN relaxations and elastic bands, in our DFT code, 8 runs (127 atoms): 5 to 6,524 s each on 16 vCPUs (AMD EPYC, Intel Xeon).", "single points in HSE06, in our DFT code (127 atoms): 142 s on one H100.", "a search for single sites' forms with the learned potential PET-OMat-S 1.0, which only proposes structures, 2 runs (127 to 128 atoms): 107 to 171 s each on 4 vCPUs (AMD EPYC, Intel Xeon).", "r²SCAN relaxations of one site, in our DFT code, 2 runs (127 to 128 atoms): 98 to 1,180 s each on 8 vCPUs (AMD EPYC)."]}